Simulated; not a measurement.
{"formula": "Nb2CS2", "space_group": "P-3m1", "property": "Seebeck coefficient against doping and temperature", "of": {"carriers": "holes"}, "method": {"name": "Boltzmann equation at a constant relaxation time, on r²SCAN's bands with spin–orbit coupling and without rVV10", "program": "The DFT code and BoltzTraP2 26.3.1", "known_error": "In our tests on six undoped semimetals at 300 K, it had the wrong sign in four, and missed the measured coefficients by 9 to 177 μV/K. In later tests with the DFT code on ScAs and WSi₂, whose bands overlap by over 1 eV, it had the right signs, and missed their small coefficients by up to 7 μV/K. Our only test on a doped crystal whose bands overlap by over 0.1 eV in r²SCAN was Cu₃SbSe₄, which is really a semiconductor, and there it missed measured coefficients by up to 340 μV/K."}, "notes": ["Each mass is that of one parabolic band with as many holes and the same conductivity or Seebeck coefficient. Those are of the holes alone, and count the undoped crystal's own among them.", "The values without an axis are for grains of all orientations side by side.", "While one sign of carrier conducts, the coefficient depends on how the relaxation time changes with energy, and not on its length. The second set of values has scattering in proportion to the density of states, which in doped crystals missed measurements by more, nearly always falling short, and sometimes had the wrong sign. Among undoped semimetals it had the measured sign in CoSi, NbP, NbAs, TaAs and ScAs, but on r²SCAN's bands not in Fe₂VAl.", "Doping only moves the Fermi level in the static crystal's bands, which is crude at 10²¹ per cm³. Phonon drag and polarons are left out, and whether the crystal can be so doped or so heated isn't calculated."], "caution": "Some of these results are doubtful; see the notes after them.", "values": {"seebeck_coefficient_microvolt_per_K": null}, "structure": {"cell": {"a": 3.279, "c": 8.64}, "sites": [["Nb", "2d", "1/3", "2/3", 0.1379], ["C", "1a", 0, 0, 0], ["S", "2d", "1/3", "2/3", 0.6746]], "relaxed_in": "r²SCAN+rVV10", "starting_structure": "a measured one from the Crystallography Open Database"}, "ground_state": {"method": "r²SCAN+rVV10", "program": "dft", "energy_above_hull_meV_per_atom": 36, "magnetic_order": "none"}, "notes_on_the_results": {"notes": ["The interpolation puts a band edge 47 meV beyond every calculated level, which is more than our check allows. So the figures are only a guide, and aren't counted as this crystal's values.", "The undoped crystal's own electrons and holes change the coefficient by 10 μV/K or more up to 10²¹ per cm³ at 300 K, up to 10²¹ at 600 K and up to 10²¹ at 900 K, and the second set's often at heavier doping and lower temperature too. Those values, of which some even have their sign reversed, hang on the overlap, and on giving electrons and holes the same relaxation time. r²SCAN can close a real gap.", "The bands have an overlap of 1.20 eV, against an overlap of 1.26 eV without spin–orbit coupling. A narrow gap or an overlap can change much with the method, and these results with it.", "Within 0.3 eV of their top, the valence bands have maxima at H (2 valleys). Valleys with a barrier of under 15 meV between them count as one.", "BoltzTraP2 interpolated the bands from 585 k-points that symmetry leaves distinct, and misses further points in and around the overlap by about 9 meV.", "If the real crystal has a gap, even HSE06 may leave it too narrow or closed, since the structure was relaxed without one, which can move the bonds that set it.", "The undoped values hang on the overlap, and the coefficient above all on the assumption that electrons and holes have the same relaxation time. At 300, 600 and 900 K the two sets disagree even in its sign, so the bands alone don't settle it.", "No doping that was calculated gives the coefficient the carriers' own sign, so they have no power factor."]}, "run_times": {"this_property": ["r²SCAN single point, 2 runs (5 atoms): 4 s (144 k-points) and 9 s (1,125 k-points) on 4 vCPUs (AMD EPYC).", "r²SCAN single point with band energies (5 atoms, 576 k-points, bands at 323 k-points): 9 s on 4 vCPUs (AMD EPYC).", "r²SCAN+SOC single point with band energies, 3 runs (5 atoms, 845 k-points): from 9 s (bands at 68 k-points) to 14 s (bands at 268 k-points) on 16 vCPUs (AMD EPYC), summing to 33 s.", "BoltzTraP2, band interpolation and Boltzmann transport (5 atoms, 8 bands, 585 irreducible k-points): 13 s on 4 vCPUs (Intel Xeon).", "BoltzTraP2, band interpolation and search for valleys (5 atoms, 8 bands, 585 irreducible k-points): 9 s on 4 vCPUs (Intel Xeon).", "Together these used 12 vCPU-minutes."]}}